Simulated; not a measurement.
{"formula": "Pd2Cu3Ag2", "space_group": "C2/m", "property": "orbital make-up of the electronic states", "method": {"name": "r²SCAN, with Löwdin's projections of the states", "program": "our DFT code", "known_error": "In our tests on 61 crystals, our DFT code and VASP agreed within 0.05 eV on a centre and 1 point on a share nine times in ten, but another choice of orbitals often changes a share by 10 to 60% of itself, and typically moves a centre by 0.1 eV, or by 0.3 for an early metal's d and 0.7 for a metal's p."}, "notes": ["Our DFT code projects the states on free atoms' orbitals, made orthogonal by Löwdin's method, and our own script averages over energy, so counts and shares are approximate.", "A shell's centre is the mean energy of the middle 80% of its filled states, over all its element's atoms, and its marks are the means around their 10% and 90% points. Its count includes its share of the bonds, so a formally empty shell has one too.", "Energies are from the Fermi level, and states are counted down to −12 eV. A shell may have gaps between its marks, so its centre is a mean and needn't be a level. Weight in a distant band can pull a mark far out, and the centre too.", "Densities of states are of both spins, and are converged to about 5%, except beside narrow peaks and in dips. Those at the Fermi level are averaged over about 0.1 eV, so beside a steep edge they take in its tail."], "caution": "Some of these results are doubtful; see the notes after them.", "values": {"filled_shells": {"Pd 4d": {"electrons_per_atom": 9.5, "centre_eV": -2.6, "lower_mark_eV": -4.9, "upper_mark_eV": -1.1}, "Cu 3d": {"electrons_per_atom": 9.8, "centre_eV": -2.45, "lower_mark_eV": -4.0, "upper_mark_eV": -1.3}, "Ag 4d": {"electrons_per_atom": 9.8, "centre_eV": -4.81, "lower_mark_eV": -6.0, "upper_mark_eV": -2.6}}, "states_at_the_fermi_level_per_eV_per_atom": 0.28, "mean_states_per_eV_per_atom_in_ranges_from_the_fermi_level": {"−1.5 to 0 eV": 1.09, "−0.3 to 0 eV": 0.26, "0 to 0.3 eV": 0.28, "0 to 1.5 eV": 0.28}, "shares_at_the_fermi_level_percent": {"Pd 4d": 23, "Cu 3d": 15, "Ag 4d": 5, "the rest": 56}, "states_at_the_fermi_level_per_eV_per_atom_of_its_element": {"Pd 4d": 0.23, "Cu 3d": 0.1, "Ag 4d": 0.048}}, "structure": {"cell": {"a": 8.63, "b": 3.899, "c": 5.915, "beta": 95.86}, "sites": [["Pd", "4i", 0.4348, 0, 0.2577], ["Cu", "2a", 0, 0, 0], ["Cu", "4i", 0.2747, 0, 0.8683], ["Ag", "4i", 0.1454, 0, 0.4206]], "relaxed_in": "r²SCAN", "starting_structure": "a calculated one from the Alexandria database"}, "ground_state": {"method": "r²SCAN", "program": "our DFT code", "energy_above_hull_meV_per_atom": 53, "magnetic_order": "none"}, "notes_on_the_results": {"notes": ["Within 1.5 eV of the Fermi level the density of states, per eV and atom and averaged over about 0.1 eV, is highest (2.64) at −1.30 eV. Within 1.5 eV of the Fermi level it is lowest (0.25) at −0.35 eV.", "The rest of the states lies in shells that aren't named, such as most elements' outer s, or in no orbital, as between the atoms. At the Fermi level it is so large that the named shells are a poor description. Most metals' empty p shells aren't projected on, so their neighbours' counts and shares take in part of that weight."]}, "run_times": {"this_property": ["Our DFT code, r²SCAN single point with density of states (7 atoms, 600 k-points, 3,971-point k-mesh for the density of states): 41 s on 16 vCPUs (AMD EPYC)."]}}